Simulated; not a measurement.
{"formula": "Fe2Co3", "space_group": "I4/mmm", "property": "magnetocrystalline anisotropy and orbital moments", "method": {"name": "r²SCAN with spin–orbit coupling, in the projected form, by second variation, summed by tetrahedra", "program": "dft", "known_error": "On 20 ferromagnetic metals in our tests, given their measured structures and orders, it had the measured easy direction for 16 and the anisotropy constant within a factor of two for 10, but another order can reverse its sign. r²SCAN has no unique form for spins that can tilt. On 60 random magnets with small cells, in the DFT code but with smearing, older PAW data and coarser k-meshes, the spin–orbit part in its multicollinear form, which we trust less, differed from the projected form's by a median of 21%, and had the other sign for 6. In the projected form, second variation came within 10% of self-consistent runs for 56 of the 58 of those that had both."}, "notes": ["Spin–orbit coupling is added to the collinear state by second variation. In r²SCAN the spin moments within atomic spheres are Fe 3.02, Co1 1.90, Co2 1.96 μB. The magnetic atoms are taken to be those of Fe, Co1 and Co2.", "The anisotropy is for 0 K, and includes the dipolar energy. We haven't tested the orbital moments against measurements.", "An element's sites are numbered as they come in the structure.", "The remaining notes are on the crystal's structure and ground state.", "r²SCAN can give a metal moments that are too large, or that the real one lacks, and can choose the wrong order."], "values": {"anisotropy_constant_MJ_per_m3": -0.21, "anisotropy_energy_meV_per_magnetic_atom": -0.014, "easy_plane_at_right_angles_to": "c", "direction_is_clear_of_the_k_point_error": true, "field_that_turns_it_out_of_the_plane_T": 0.22, "spin_magnetisation_T": 2.32, "orbital_moments_μB": {"spins along c": {"Fe": 0.052, "Co1": 0.062, "Co2": 0.068}, "spins along a": {"Fe": 0.052, "Co1": 0.063, "Co2": 0.07}}}, "structure": {"cell": {"a": 2.826, "c": 14.147}, "sites": [["Fe", "4e", 0, 0, 0.399], ["Co", "2a", 0, 0, 0], ["Co", "4e", 0, 0, 0.199]], "relaxed_in": "r²SCAN", "starting_structure": "a calculated one from the Alexandria database"}, "ground_state": {"method": "r²SCAN", "program": "dft", "energy_above_hull_meV_per_atom": 0, "magnetic_order": "ferromagnetic"}, "notes_on_the_results": {"notes": ["The spins lie in the plane at right angles to c. Along c they cost 0.0145 meV per magnetic atom more, so K = −0.205 MJ/m³, to within about 0.019 from the k-points and how they are summed.", "In meV per magnetic atom, the energy along a less that along c is made of −0.0112 from spin–orbit coupling in second variation with smearing, −0.0015 from removing the smearing and −0.0018 from the dipolar fields between the atoms (without a sample's shape). Half the change in each element's spin–orbit energy is Fe +0.0029, Co −0.0139. That splits what two elements cause together equally between them, and would add up to the first part if second order were exact.", "Orbital moments are means over a site's atoms, projected on orthogonalised (Löwdin) atomic orbitals, in second variation, and positive where parallel to the atom's spin.", "As a magnet it has no easy axis, and so no magnetic hardness.", "The dipolar part is summed over the spin density of the run without spin–orbit coupling. It leaves out each atom's field on itself, taking an atom to be all the points that lie nearest to it.", "In its projected form, r²SCAN sees the spin density only along the direction that is being tested, so a tilt of the spins away from that direction has no exchange field.", "The finest k-mesh has 5,400 points. The directions' energies are summed on it by tetrahedra, which have no smearing but converge more slowly with the k-mesh. The density, the spin and orbital moments and the elements' shares have a Gaussian smearing of 0.1 eV. The PAW data and the cutoff, of 561 eV, are the defaults of the DFT code."]}, "run_times": {"this_property": ["r²SCAN single point (5 atoms, 675 k-points, spin-polarised): 11 s on 4 vCPUs (Intel Xeon).", "NumPy and SciPy, dipolar sum over the spin density: 2 s on 4 vCPUs (Intel Xeon).", "r²SCAN single point with force-theorem magnetic anisotropy, continued from the converged state (5 atoms, 675 k-points, 5,400-point k-mesh for the non-self-consistent bands, spin-polarised): 1.7 min on 4 vCPUs (Intel Xeon).", "Together these used 7.7 vCPU-minutes."]}}